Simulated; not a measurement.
{"formula": "Sc0.5Y0.5Se", "space_group": "Fm-3m", "property": "random alloy", "of": {"alloy": "Sc1-xYxSe", "x": 0.5}, "method": {"name": "r²SCAN on a special quasirandom cell of 60 atoms, at 0 K and without the entropy of mixing", "program": "The DFT code, and icet 4.0 for the arrangement", "known_error": "We have no test on such alloys, and in our tests on eight alloys of two metals, the mixing energy missed the measured or fitted one by 17 meV per atom on average, and by 48 in Cu–Au."}, "notes": ["Neither end member was found to have moments, and the cell was calculated without spin.", "The distances are means over each shared site's 6 nearest atoms.", "The formation energy is relative to hcp Y (ferromagnetic in r²SCAN, unlike the real metal; the moments lower that metal by about 40 meV per Y atom), hcp Sc (ferromagnetic in r²SCAN, unlike the real metal; the moments lower that metal by about 40 meV per Sc atom) and trigonal Se."], "caution": "Some of these results are doubtful; see the notes after them.", "values": {"mixing_energy_meV_per_atom": 15.8, "interaction_parameter_eV_per_shared_site": 0.127, "formation_energy_eV_per_atom": -1.889, "density_g_per_cm3": 5.46, "volume_Å3_per_atom": 22.18, "volume_above_vegards_law_percent": 0.5, "mean_nearest_neighbour_distances_Å": {"Sc–Se": 2.77, "Y–Se": 2.85}}, "structure": {"cell": {"a": 5.619}, "sites": [[{"Sc": 0.5, "Y": 0.5}, "4a", 0, 0, 0], ["Se", "4b", 0.5, 0.5, 0.5]], "relaxed_in": "r²SCAN", "starting_structure": "one between the relaxed ScSe and YSe, both begun in the structure of ScSe, which is a measured one from the Crystallography Open Database"}, "ground_state": {"method": "r²SCAN", "program": "dft", "energy_above_hull_meV_per_atom": 34}, "notes_on_the_results": {"notes": ["Among measured and predicted phases the hull is of ScSe (P6_3/mmc) and YSe (P6_3/mmc), and lies 18 meV per atom below the end members in this structure, from which the mixing energy is taken.", "The mixing energy takes the end members on the cell's own k-points, and would be 16.1 meV per atom with them on their usual meshes. In our tests on small cells of metals, the k-points left errors of up to 4 meV per atom in the mixing energy.", "The structure is the supercell's average, in ScSe's symmetry, and the atoms lie up to 0.15 Å from its sites. A learned potential took the relaxation's first steps, and DFT finished it.", "Another structure of this formula, one from Alexandria in space group R3m, lies 21 meV per atom below the crystal. That structure has a formation energy of −1.910 eV per atom and 22.3 Å³ per atom, and is listed with 4 atoms in its primitive cell. On its own mesh of k-points, that structure's gap is zero in r²SCAN.", "The ScSe on the hull lies 33 meV per atom below a measured form, which is in space group Fm-3m (COD 1537916).", "The YSe on the hull lies 3 meV per atom below a measured form, which is in space group Fm-3m (COD 1538958)."]}, "run_times": {"this_property": ["r²SCAN single point, 8 runs: from 3 s (2 atoms, 6×6×6 k-mesh, spin-polarised) to 6 s (4 atoms, 864 k-points, spin-polarised, light settings) on 4 vCPUs (AMD EPYC), summing to 36 s.", "r²SCAN relaxation, 2 runs (2 atoms): 5 s (13×13×13 k-mesh, 4 steps) and 6 s (17×17×17 k-mesh, 2 steps) on 4 vCPUs (AMD EPYC).", "r²SCAN single point with band energies (2 atoms, 10×10×10 k-mesh, bands at 177 k-points): 4 s on 4 vCPUs (AMD EPYC).", "The learned potential PET-MAD, first guess at the structure, which DFT may not use (2 atoms): 9 s on 4 vCPUs (Intel Xeon).", "r²SCAN single point, 6 runs (2 atoms): from 4 s (6×6×6 k-mesh, spin-polarised) to 18 s (2,880 k-points) on 4 vCPUs (Intel Xeon), summing to 54 s.", "r²SCAN single point (60 atoms, 96 k-points): 4.6 min on 16 vCPUs (Intel Xeon).", "r²SCAN relaxation, 2 runs (2 atoms, 4 steps): 7 s (12×12×12 k-mesh) and 10 s (16×16×16 k-mesh) on 4 vCPUs (Intel Xeon).", "r²SCAN relaxation (60 atoms, 36 k-points, 4 steps): 2.1 min on 16 vCPUs (AMD EPYC).", "r²SCAN single point with band energies (2 atoms, 1,024 k-points, bands at 145 k-points): 8 s on 4 vCPUs (Intel Xeon).", "The learned potential PET-MAD, relaxations of the shaken end members, with the choice of their supercell (60 atoms): 25 s on 4 vCPUs (AMD EPYC).", "icet and the learned potential PET-MAD, search for a special quasirandom structure, and its relaxation to start DFT from (60 atoms): 31 s on 4 vCPUs (AMD EPYC).", "Together these used 2.0 vCPU-hours.", "Its runs, timed or not, include those on its pure end members."]}}